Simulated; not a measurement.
{"formula": "CrNi5", "space_group": "Amm2", "property": "magnetic ground state among collinear orders", "method": {"name": "r²SCAN", "program": "dft", "known_error": "On metals of V to Ni other than oxides and halides in our tests, it told rightly whether a magnet has a net moment or is an antiferromagnet in 82 of 96, made strong magnets' net moments 14% too large on average, and gave moments to 13 of 22 that have no magnetic order. Its competing phases and elements may have used any of our builds. Put on one zero, their energies agreed within 0.13 meV per atom in nine of ten, but about one magnetic run in fifty ended in another state."}, "notes": ["The moments are spins alone, and a site's is that within a sphere whose radius is about 0.4 of its atom's shortest bond.", "A label such as Ni1 counts that element's sites, in the structure's order.", "Moments that are too large can reverse the polarisation's sign, as they do in iron.", "r²SCAN puts the magnetic metals Cr, Fe and Co too low in energy beside many of their compounds, so one that has been made can seem unstable, most of all where that element is among its competing phases.", "In our tests r²SCAN made most magnetic metals' net moments too large, a few by over half. A weak moment can be several times too large, and even a large one may not be real."], "caution": "Some of these results are doubtful; see the notes after them.", "structure": {"cell": {"a": 4.057, "b": 2.473, "c": 13.026}, "sites": [["Cr", "2a", 0, 0, 0], ["Ni", "2a", 0, 0, 0.3301], ["Ni", "2a", 0, 0, 0.6675], ["Ni", "2b", 0.5, 0, 0.1112], ["Ni", "2b", 0.5, 0, 0.4382], ["Ni", "2b", 0.5, 0, 0.7756]], "relaxed_in": "r²SCAN", "starting_structure": "a calculated one from the Alexandria database"}, "values": {"magnetic_order": "ferrimagnetic", "kind_of_order_is_decided_in_this_method": true, "net_moment_μB_per_formula_unit": 2.96, "magnetisation_T": 0.53, "site_moments_μB": {"Cr": [2.56, -2.45], "Ni1": 0.61, "Ni2": 0.63, "Ni3": [0.69, 0.57], "Ni4": 0.49, "Ni5": 0.82}, "spin_polarisation_at_fermi_level_percent": -68, "list_of_orders": [{"order": "the ground state's order (spins opposed in none of the Ni3–Ni5 pairs at 2.47 Å, all of the Cr–Cr pairs at 2.51 Å and half of the Cr–Ni3 pairs at 2.52 Å)", "energy_meV_per_magnetic_atom": -30}, {"order": "spins opposed in none of the Ni3–Ni5 pairs at 2.47 Å, half of the Cr–Cr pairs at 2.51 Å and 1/4 of the Cr–Ni3 pairs at 2.52 Å", "energy_meV_per_magnetic_atom": -13.0}, {"order": "parallel spins", "energy_meV_per_magnetic_atom": 0}]}, "ground_state": {"method": "r²SCAN", "program": "dft", "energy_above_hull_meV_per_atom": 62}, "notes_on_the_results": {"notes": ["By their coarse meshes of k-points, the list's energies can be several meV off.", "The polarisation is averaged over about 0.1 eV, and is negative since it favours the minority spin.", "Another structure of this formula, one from Alexandria in space group Cmmm, lies 34 meV per atom below the crystal.", "Spins are parallel out to 2.45 Å, and opposed in all of the Cr–Cr pairs at 2.47 Å and in none of the Ni1–Ni1 pairs at 2.47 Å. That leaves out the Ni atoms with smaller moments.", "This is the lowest state found from 14 collinear starts. The list's distances and energies, per magnetic atom, are from rougher runs with fewer k-points, on the structure relaxed from parallel spins. With the two compared states relaxed and with the full k-points, this state lies 37 meV per magnetic atom below parallel spins. The list leaves out further states. The atoms that count as magnetic here are all of the Cr and 4/5 of the Ni.", "In its magnetic order, a distortion shifts atoms by up to 0.02 Å, which is averaged out in the structure that is given."]}}